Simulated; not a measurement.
{"material": "amorphous Al₀.₈Sc₀.₂O₁.₅ on GaAs", "family": "amorphous insulators on silicon, germanium and other cubic channels", "design": {"channel": "GaAs", "host": "Al", "guest": "Sc", "share": 0.2, "nitrogen": 0}, "what": "one cell of amorphous Al₀.₈Sc₀.₂O₁.₅", "formula": "Al40Sc10O75", "method": "Quenched from the melt with the learned potential PET-MAD, which also gave the vibrations, and relaxed with its cell in r²SCAN (our DFT code). The gap with vibrations is from one snapshot, so its difference from the gap at rest is noisy. A gap is at Γ. It passes over one filled level for every 20 anions, and up to as many empty ones that are spread over fewer than ten atoms. Our DFT code is version 0.2.0, and VASP is version 6.6.1, in our patched build r10. PET-MAD gives forces in two ways, as the gradient of its energy and by a quicker direct prediction, which needn't agree with it. This cell was quenched with the gradient, and the glasses in the method's own check against measurements with the direct forces. The optical permittivity is from r²SCAN in VASP.", "check_against_measurements": {"summary": "This method failed its check, against internal photoemission from one group on 12 channels and photoemission from seven groups on silicon. Between channels, a change in the insulator's conduction edge over the channel's valence edge was 0.68 eV off (root mean square), where 0.5 was allowed and predicting no change gives 0.70. A change of insulator was 0.69 eV off for electrons, against 0.64, and 0.87 for holes, against 0.92. Without silica, both were about twice as far off as predicting no change. Against internal photoemission, the conduction edges of insulators other than silica lay 0.5 eV too low on silicon, on average, and 0.5 eV too high on germanium. Barriers for holes were 0.7 eV too high on average, and Al₂O₃'s and HfO₂'s on silicon 0.9 to 2.3 eV too high. Nine of the alloy channels weren't compared, SiGe among them. The channel's gap, which the barrier for electrons subtracts, is unchecked, as are the density, the permittivity and the bonds.", "properties": {}}, "caveats": ["By our own rule, a cell is partly crystallised if its cations' strongest Bragg peak is over half a perfect crystal's. Glassy ones have 0.15 to 0.4 of it, and some lie between.", "The hybrid's gaps of these glasses can miss those of real films by about 2 eV either way. Silica's is 9.9 eV against a measured 8.9 (Afanas'ev and Stesmans, 2000)."], "quench_ps": 13.8, "partly_crystallised": false, "density_g_cm3": 3.052, "optical_permittivity_zz": 2.931, "gap_ev": {"r2scan": 4.641, "hse06": 5.749, "dielectric_dependent_pbe0": 7.392, "dielectric_dependent_pbe0_with_vibrations": 6.908}, "cations": {"Al": {"anions_around": 4.325, "median_bond_angstrom": 1.784}, "Sc": {"anions_around": 6.1, "median_bond_angstrom": 2.136}}, "largest_force_left_ev_angstrom": 0.017, "structure_from_learned_potential": {"lattice_angstrom": [[11.417, 0.0, 0.0], [0.0, 11.417, 0.0], [0.0, 0.0, 11.417]], "sites_fractional": [["O", 0.6616, 0.0552, 0.0331], ["O", 0.9748, 0.0596, 0.307], ["O", 0.4484, 0.9834, 0.6331], ["O", 0.7839, 0.9347, 0.3794], ["Al", 0.602, 0.0259, 0.6797], ["Sc", 0.0216, 0.6766, 0.2951], ["Al", 0.5118, 0.8248, 0.3024], ["Al", 0.7037, 0.4712, 0.0207], ["O", 0.4477, 0.7115, 0.1905], ["O", 0.0544, 0.7704, 0.1362], ["Al", 0.5861, 0.4061, 0.7708], ["Sc", 0.7139, 0.2047, 0.9323], ["Sc", 0.7007, 0.5973, 0.2876], ["O", 0.7732, 0.3705, 0.5705], ["O", 0.9457, 0.5684, 0.5557], ["O", 0.8134, 0.536, 0.9426], ["O", 0.4472, 0.7338, 0.5976], ["Al", 0.3021, 0.7481, 0.2501], ["Al", 0.1499, 0.812, 0.4762], ["Al", 0.1583, 0.2849, 0.9448], ["O", 0.1907, 0.6826, 0.5588], ["Al", 0.4567, 0.369, 0.9522], ["Al", 0.9862, 0.1536, 0.5652], ["Al", 0.2255, 0.4952, 0.2961], ["O", 0.5658, 0.4835, 0.6429], ["Al", 0.6759, 0.4037, 0.4565], ["Al", 0.4136, 0.9005, 0.0791], ["Al", 0.3316, 0.6353, 0.6063], ["O", 0.2559, 0.9128, 0.5247], ["O", 0.7456, 0.4123, 0.3179], ["O", 0.541, 0.3247, 0.447], ["O", 0.7705, 0.5896, 0.6919], ["O", 0.9562, 0.3104, 0.2414], ["Al", 0.0182, 0.1126, 0.0169], ["O", 0.1917, 0.37, 0.2126], ["Sc", 0.7985, 0.6981, 0.8287], ["O", 0.0606, 0.9793, 0.0756], ["O", 0.4261, 0.4432, 0.09], ["Al", 0.3431, 0.3421, 0.1739], ["Sc", 0.6134, 0.645, 0.6236], ["O", 0.981, 0.9521, 0.8585], ["O", 0.3579, 0.7969, 0.8373], ["O", 0.1135, 0.5441, 0.3834], ["Al", 0.4584, 0.458, 0.4324], ["Al", 0.8882, 0.7173, 0.5664], ["Al", 0.6965, 0.8736, 0.4918], ["Al", 0.0475, 0.3808, 0.1377], ["O", 0.2274, 0.0385, 0.7357], ["Al", 0.0986, 0.5549, 0.534], ["O", 0.4019, 0.1042, 0.4245], ["O", 0.1422, 0.4294, 0.6046], ["O", 0.7033, 0.3048, 0.7789], ["O", 0.2187, 0.0404, 0.2557], ["O", 0.5568, 0.9969, 0.8239], ["O", 0.4381, 0.3613, 0.7998], ["O", 0.9578, 0.6904, 0.9247], ["O", 0.9984, 0.7728, 0.4666], ["O", 0.3589, 0.238, 0.5997], ["Al", 0.0803, 0.0415, 0.7825], ["O", 0.1621, 0.8083, 0.3185], ["Al", 0.4849, 0.1994, 0.5193], ["Al", 0.4118, 0.1609, 0.0332], ["Al", 0.2974, 0.6503, 0.8729], ["O", 0.6333, 0.5624, 0.1276], ["O", 0.0262, 0.5398, 0.1549], ["O", 0.5896, 0.4546, 0.9202], ["O", 0.353, 0.5046, 0.5287], ["Al", 0.8388, 0.0791, 0.371], ["O", 0.8858, 0.797, 0.6979], ["O", 0.0482, 0.4029, 0.9806], ["O", 0.5927, 0.5418, 0.4236], ["O", 0.3976, 0.1941, 0.1881], ["O", 0.429, 0.6299, 0.9593], ["O", 0.7639, 0.1517, 0.2524], ["Al", 0.8605, 0.475, 0.6513], ["O", 0.4615, 0.9546, 0.219], ["O", 0.7757, 0.0963, 0.7637], ["O", 0.8413, 0.15, 0.5069], ["Al", 0.1453, 0.9102, 0.1845], ["Al", 0.0629, 0.3652, 0.7192], ["O", 0.3747, 0.0214, 0.9868], ["O", 0.0984, 0.2213, 0.0931], ["Al", 0.5001, 0.7439, 0.8842], ["O", 0.6499, 0.7709, 0.2687], ["O", 0.2358, 0.6167, 0.2006], ["O", 0.868, 0.1367, 0.0238], ["O", 0.8524, 0.6907, 0.2754], ["Sc", 0.9469, 0.8514, 0.9995], ["Al", 0.7633, 0.2198, 0.6527], ["Al", 0.7834, 0.0588, 0.1253], ["O", 0.6139, 0.7132, 0.7931], ["Al", 0.9672, 0.529, 0.9196], ["Al", 0.4806, 0.5897, 0.1004], ["Al", 0.1241, 0.6399, 0.0867], ["Al", 0.8037, 0.3049, 0.2208], ["O", 0.3698, 0.4359, 0.3085], ["O", 0.1166, 0.1628, 0.4808], ["O", 0.8271, 0.9113, 0.1394], ["Sc", 0.0916, 0.1719, 0.2869], ["Al", 0.7894, 0.8311, 0.2624], ["O", 0.5331, 0.2335, 0.977], ["O", 0.7423, 0.7269, 0.5053], ["Al", 0.8574, 0.9508, 0.7431], ["O", 0.9903, 0.029, 0.656], ["O", 0.7133, 0.9331, 0.6299], ["O", 0.9642, 0.4722, 0.7713], ["O", 0.612, 0.1615, 0.602], ["O", 0.3796, 0.7857, 0.3792], ["Al", 0.37, 0.0691, 0.2797], ["Sc", 0.3124, 0.3918, 0.6821], ["O", 0.7484, 0.3343, 0.0772], ["O", 0.9571, 0.2691, 0.6639], ["O", 0.1762, 0.6154, 0.9502], ["Al", 0.6449, 0.9389, 0.9369], ["O", 0.7761, 0.8709, 0.8924], ["O", 0.0832, 0.1576, 0.8846], ["Al", 0.4142, 0.8683, 0.5206], ["Sc", 0.2626, 0.0904, 0.5592], ["Sc", 0.3747, 0.969, 0.8008], ["O", 0.277, 0.8432, 0.1247], ["O", 0.5373, 0.8418, 0.9989], ["O", 0.5529, 0.8915, 0.4431], ["O", 0.3113, 0.2822, 0.002], ["O", 0.3104, 0.5735, 0.7438], ["O", 0.1884, 0.3364, 0.8008]]}, "structure_after_r2scan": {"lattice_angstrom": [[11.49, 0.145, -0.06], [0.145, 11.271, -0.048], [-0.06, -0.048, 11.466]], "sites_fractional": [["O", 0.6653, 0.054, 0.0301], ["O", 0.9789, 0.0549, 0.3119], ["O", 0.4415, 0.9813, 0.6332], ["O", 0.7816, 0.9329, 0.3789], ["Al", 0.5908, 0.0173, 0.675], ["Sc", 0.022, 0.6778, 0.2926], ["Al", 0.5105, 0.8262, 0.3029], ["Al", 0.7039, 0.4723, 0.0226], ["O", 0.4464, 0.7193, 0.1828], ["O", 0.0542, 0.7722, 0.1369], ["Al", 0.5813, 0.4082, 0.7739], ["Sc", 0.7129, 0.2041, 0.9307], ["Sc", 0.7027, 0.596, 0.2933], ["O", 0.7614, 0.3631, 0.5714], ["O", 0.9451, 0.5619, 0.5561], ["O", 0.8114, 0.5366, 0.9456], ["O", 0.4459, 0.7329, 0.5966], ["Al", 0.3009, 0.7507, 0.2495], ["Al", 0.1468, 0.8147, 0.4755], ["Al", 0.1612, 0.2841, 0.945], ["O", 0.1899, 0.6862, 0.5594], ["Al", 0.4573, 0.3684, 0.9556], ["Al", 0.9833, 0.1665, 0.5652], ["Al", 0.2287, 0.4962, 0.3014], ["O", 0.5495, 0.4871, 0.6498], ["Al", 0.6749, 0.3954, 0.451], ["Al", 0.4148, 0.8915, 0.0808], ["Al", 0.3311, 0.6368, 0.6069], ["O", 0.2533, 0.9149, 0.5215], ["O", 0.7464, 0.4084, 0.3174], ["O", 0.5396, 0.3211, 0.4459], ["O", 0.7686, 0.5756, 0.6908], ["O", 0.9583, 0.3113, 0.2396], ["Al", 0.0192, 0.117, 0.0173], ["O", 0.1944, 0.3707, 0.2162], ["Sc", 0.8005, 0.6924, 0.8226], ["O", 0.0587, 0.9811, 0.0747], ["O", 0.4257, 0.4455, 0.0911], ["Al", 0.3443, 0.3439, 0.1736], ["Sc", 0.6142, 0.6401, 0.6222], ["O", 0.9851, 0.9471, 0.8523], ["O", 0.361, 0.7996, 0.8381], ["O", 0.1133, 0.5443, 0.3843], ["Al", 0.4588, 0.459, 0.4336], ["Al", 0.8887, 0.7132, 0.5621], ["Al", 0.6951, 0.8714, 0.4895], ["Al", 0.0521, 0.3805, 0.1388], ["O", 0.2264, 0.0407, 0.7363], ["Al", 0.0982, 0.559, 0.534], ["O", 0.3969, 0.1028, 0.4244], ["O", 0.1499, 0.4389, 0.6109], ["O", 0.6957, 0.3015, 0.7777], ["O", 0.2173, 0.044, 0.2562], ["O", 0.5564, 0.9976, 0.8216], ["O", 0.4376, 0.3591, 0.8049], ["O", 0.9577, 0.6887, 0.9273], ["O", 0.9977, 0.7704, 0.4657], ["O", 0.3578, 0.2388, 0.5991], ["Al", 0.0796, 0.0421, 0.7813], ["O", 0.1607, 0.8118, 0.3193], ["Al", 0.4799, 0.1979, 0.5163], ["Al", 0.4155, 0.1584, 0.0366], ["Al", 0.3014, 0.6537, 0.8738], ["O", 0.6336, 0.5617, 0.1321], ["O", 0.0297, 0.5417, 0.1541], ["O", 0.59, 0.4524, 0.9238], ["O", 0.3497, 0.5061, 0.5246], ["Al", 0.8421, 0.0752, 0.3719], ["O", 0.8845, 0.793, 0.6942], ["O", 0.0522, 0.405, 0.9818], ["O", 0.5935, 0.5386, 0.4274], ["O", 0.3999, 0.1941, 0.1899], ["O", 0.4348, 0.6299, 0.9568], ["O", 0.7698, 0.15, 0.2507], ["Al", 0.8656, 0.4581, 0.6493], ["O", 0.4605, 0.9549, 0.2186], ["O", 0.781, 0.0973, 0.7624], ["O", 0.8398, 0.1504, 0.5068], ["Al", 0.1429, 0.9139, 0.1857], ["Al", 0.0709, 0.3773, 0.7223], ["O", 0.3783, 0.018, 0.989], ["O", 0.101, 0.2231, 0.0928], ["Al", 0.5041, 0.7425, 0.8814], ["O", 0.6484, 0.7703, 0.27], ["O", 0.2365, 0.6173, 0.2047], ["O", 0.8688, 0.1342, 0.0225], ["O", 0.852, 0.687, 0.2751], ["Sc", 0.9487, 0.8522, 0.9973], ["Al", 0.7468, 0.213, 0.6506], ["Al", 0.786, 0.0571, 0.1226], ["O", 0.6176, 0.7144, 0.7907], ["Al", 0.9638, 0.5276, 0.9242], ["Al", 0.4828, 0.591, 0.0993], ["Al", 0.1273, 0.6403, 0.0874], ["Al", 0.8072, 0.303, 0.2182], ["O", 0.3737, 0.4371, 0.3079], ["O", 0.1134, 0.1716, 0.4814], ["O", 0.8273, 0.9073, 0.1391], ["Sc", 0.0901, 0.1733, 0.2935], ["Al", 0.7864, 0.8289, 0.26], ["O", 0.5339, 0.2313, 0.9812], ["O", 0.7433, 0.722, 0.5016], ["Al", 0.8555, 0.948, 0.7469], ["O", 0.9937, 0.0411, 0.6542], ["O", 0.7086, 0.9297, 0.6288], ["O", 0.9665, 0.4795, 0.7759], ["O", 0.6046, 0.1544, 0.6008], ["O", 0.381, 0.7839, 0.3773], ["Al", 0.3674, 0.0705, 0.2789], ["Sc", 0.3165, 0.3945, 0.6837], ["O", 0.7506, 0.3335, 0.0765], ["O", 0.9604, 0.2974, 0.6508], ["O", 0.1854, 0.622, 0.9544], ["Al", 0.6452, 0.9372, 0.9339], ["O", 0.7786, 0.8726, 0.8867], ["O", 0.0814, 0.1589, 0.8848], ["Al", 0.4111, 0.8669, 0.5186], ["Sc", 0.2586, 0.0926, 0.5612], ["Sc", 0.3734, 0.9728, 0.8041], ["O", 0.2741, 0.8467, 0.1254], ["O", 0.5421, 0.8399, 0.9971], ["O", 0.5505, 0.8911, 0.4445], ["O", 0.3126, 0.2819, 0.0047], ["O", 0.3123, 0.5771, 0.7442], ["O", 0.193, 0.3347, 0.8022]]}, "run_times": ["r²SCAN and HSE06 on the channel's crystal in our DFT code (8 atoms): 46 s on 16 vCPUs (Intel Xeon).", "melt and quench of the insulator on the channel with PET-MAD, 10 runs (250 atoms): 623 to 1,320 s each on 16 vCPUs (AMD EPYC, Intel Xeon).", "r²SCAN relaxation of the stack in our DFT code, 10 runs (250 atoms): 153 to 406 s each on 16 vCPUs (AMD EPYC, Intel Xeon).", "melt, quench and vibrations of the glass with PET-MAD, on its energy's gradient, 6 runs (125 atoms): 2,497 to 2,616 s each on 4 vCPUs (Intel Xeon).", "r²SCAN relaxation of the glass in our DFT code, 6 runs (125 atoms): 159 to 371 s each on 16 vCPUs (Intel Xeon).", "levels of the glass in our DFT code, once with HSE06 and twice with dielectric-dependent PBE0, 6 runs (125 atoms): 276 to 1,041 s each on 16 vCPUs (Intel Xeon)."]}